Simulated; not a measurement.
{"subject": "a clean grain boundary", "material": "Ir (fcc)", "boundary": "Σ25 (710)[001] symmetric tilt boundary", "method": "Plane-wave PAW DFT in our DFT code, at 0 K, without vibrations or spin–orbit coupling. The cell is a periodic bicrystal of 84 atoms, with two equivalent boundaries about 12 Å apart. r²SCAN relaxed its atoms (to 0.01 eV/Å, from a shaken start in place of the program's test for saddles) and its third vector, with the other two held at r²SCAN's bulk lattice. The boundary's energy is the bicrystal's excess over the perfect crystal, on the same k-points in the plane. The work of separation is the energy to part one boundary into two faces in the same repeat, so it has no plastic work and no larger reconstruction. The faces are as the cut leaves them, and may keep part of the boundary. r²SCAN relaxed the faces on a coarser mesh, and their energy is on the bicrystal's. The values in PBEsol and RPBE are single points on r²SCAN's structures, scaled evenly to each method's own bulk volume. The bicrystal's mesh has 72 k-points, a Gaussian smearing of 0.15 eV is extrapolated to none, and the smooth cutoff's middle is 570 eV in r²SCAN, 450 eV in PBEsol and 450 eV in RPBE. The search for lower electronic states was on for these energies.", "search": "Potentials only proposed the structures. 610 trials, many with annealing, varied the grains' slide and the boundary's number of atoms, in repeats of up to 2 coincidence cells. Most ran on the learned potential NEP89, and the learned potential PET-MAD ranked the best. The first two searches, which were independent, ended on the same energy. r²SCAN relaxed 4 candidates, and this is the lowest that ended soundly, or the simplest within 0.003 J/m² plus 0.7% of it. The cut is the weakest that the potential found among 85 flat and wavy ones, with the two weakest compared in r²SCAN.", "lab_check": "This sort missed its lab check, of clean boundaries in metals. The median of three of our higher-energy boundaries stood for a polycrystal. The energies were measured hot, and ours are at 0 K. Works of separation are unchecked.", "our_tests": "These are of samples from all our crystals. Of 62 boundaries searched again, about three times as long and from other seeds, 4 fell by 3 to 5% in energy and no other by over 1%. In 30, grains 1.7 times as thick changed the energy by 1.3% on average (at most 6.5%), and the excess volume by 0.03 Å (10% of its mean). Relaxing 13 again, with no symmetry and the program's own tolerances and test for saddles, left 12 within 0.5%, while one grain of the other transformed. On six, VASP's r²SCAN was within 3% of our DFT code's in the work of separation, and in the energy within 4%, or 0.003 J/m² for a twin of 0.02.", "geometry": {"relation": "The upper grain is the lower one turned by 180° about the boundary's normal.", "disorientation_deg": 16.3, "lower_grain's_directions": {"x": "[001]", "y": "[1-70]"}, "r²SCAN_lattice_constants_A": [3.845, 3.845, 3.845], "in_series": ["symmetric tilt about [001], at 16.3° (the tilt angle, which is 0° on (100))"]}, "boundary_energy_J_m2": {"r²SCAN": 1.893, "PBEsol": 2.035, "RPBE": 1.722}, "work_of_separation_J_m2": {"r²SCAN": 4.66, "PBEsol": 4.88, "RPBE": 3.78}, "agreement": "The methods agree on the sign of the boundary's energy, and span 17% of r²SCAN's value. The methods agree on the sign of the work of separation, and span 24% of r²SCAN's value.", "r²SCAN_form": {"about": "A bond joins atoms within 3.28 Å. An atom is disturbed if its nearest shells, of twelve or more atoms, lie, as a root mean square, over a tenth of the shortest bond from their places in either grain. A hole's radius is the distance from its middle to the nearest nucleus. Counts are for one boundary.", "excess_volume_A3_per_A2": 0.34, "repeat_in_coincidence_cells": 1, "repeat's_area_A2": 52.3, "the_boundary's_plane_is": "no mirror or glide plane", "disturbed_atoms_per_nm2": 26.8, "net_bonds_missing_per_nm2": 19.1, "bonds_cut_in_separation_per_nm2": 38.3, "shortest_distances_A": {"bicrystal": {"Ir–Ir": 2.36}, "bulk": {"Ir–Ir": 2.72}}, "roomiest_hole's_radius_A": {"bicrystal": 2.37, "bulk": 1.92}}, "r²SCAN_sites": {"about": "The 12 most disturbed of the boundary's unlike sites, and then the bulk's.", "columns": ["element", "height_over_the_boundary_A", "in_each_repeat", "bonds", "shortest_bond_A", "mean_bond_A", "voronoi_volume_A3", "bader_charge_e"], "rows": [["Ir", -0.98, 1, 9, 2.36, 2.72, 16.3, -0.04], ["Ir", 1.38, 1, 9, 2.36, 2.62, 14.9, -0.03], ["Ir", 0.79, 1, 10, 2.68, 2.84, 18.1, -0.01], ["Ir", -1.15, 1, 10, 2.6, 2.7, 16.0, 0.02], ["Ir", 1.56, 1, 10, 2.55, 2.69, 15.6, -0.01], ["Ir", 0.2, 1, 10, 2.55, 2.59, 13.4, -0.03], ["Ir", 0.05, 1, 12, 2.76, 2.87, 16.9, -0.02], ["Ir", -2.34, 1, 10, 2.55, 2.71, 15.8, 0.01], ["Ir", -1.51, 1, 11, 2.59, 2.69, 14.6, -0.01], ["Ir", 1.91, 1, 11, 2.59, 2.68, 14.5, 0.0], ["Ir", -2.72, 1, 11, 2.6, 2.69, 14.7, 0.0], ["Ir", 0.19, 1, 12, 2.72, 2.77, 15.0, -0.01], ["Ir", "bulk", null, 12, 2.72, 2.72, 14.2, 0.0]]}, "r²SCAN_other_forms": [{"repeat_in_coincidence_cells": 2, "boundary_energy_J_m2": 1.95, "excess_volume_A3_per_A2": 0.35}, {"repeat_in_coincidence_cells": 1, "boundary_energy_J_m2": 1.96, "excess_volume_A3_per_A2": 0.37}], "r²SCAN_structure": {"about": "The relaxed bicrystal, in Cartesian Å. One boundary lies at z = 11.76, and the other at about 0.", "cell": [[3.845, 0.0, 0.0], [0.0, 13.594, 0.0], [0.0, 0.0, 23.524]], "atoms": ["Ir 1.92 10.83 0.05", "Ir 0.00 12.84 0.19", "Ir 1.92 1.21 0.19", "Ir 0.00 3.03 0.20", "Ir 0.00 8.92 0.79", "Ir 1.92 7.02 1.38", "Ir 0.00 5.19 1.56", "Ir 1.92 3.27 1.91", "Ir 0.00 1.30 2.10", "Ir 1.92 13.00 2.17", "Ir 0.00 11.12 2.33", "Ir 1.92 9.26 2.67", "Ir 0.00 7.35 3.09", "Ir 1.92 5.41 3.44", "Ir 0.00 3.52 3.74", "Ir 1.92 1.59 3.96", "Ir 0.00 13.25 4.15", "Ir 1.92 11.39 4.32", "Ir 0.00 9.53 4.65", "Ir 1.92 7.63 4.97", "Ir 0.00 5.70 5.29", "Ir 1.92 3.76 5.64", "Ir 0.00 1.88 5.86", "Ir 1.92 13.57 6.07", "Ir 0.00 11.68 6.29", "Ir 1.92 9.79 6.54", "Ir 0.00 7.88 6.86", "Ir 1.92 5.95 7.17", "Ir 0.00 4.03 7.53", "Ir 1.92 2.16 7.81", "Ir 0.00 0.30 7.99", "Ir 1.92 11.97 8.20", "Ir 0.00 10.04 8.42", "Ir 1.92 8.13 8.74", "Ir 0.00 6.21 9.05", "Ir 1.92 4.30 9.42", "Ir 0.00 2.48 9.85", "Ir 1.92 0.58 9.97", "Ir 0.00 12.27 10.05", "Ir 1.92 10.27 10.25", "Ir 0.00 8.35 10.61", "Ir 1.92 6.45 10.78", "Ir 1.92 2.77 11.81", "Ir 0.00 0.75 11.95", "Ir 1.92 12.38 11.95", "Ir 0.00 10.57 11.96", "Ir 0.00 4.67 12.55", "Ir 1.92 6.58 13.14", "Ir 0.00 8.40 13.32", "Ir 1.92 10.32 13.67", "Ir 0.00 12.29 13.86", "Ir 1.92 0.59 13.94", "Ir 0.00 2.47 14.09", "Ir 1.92 4.33 14.43", "Ir 0.00 6.24 14.86", "Ir 1.92 8.18 15.20", "Ir 0.00 10.08 15.50", "Ir 1.92 12.01 15.72", "Ir 0.00 0.34 15.91", "Ir 1.92 2.21 16.08", "Ir 0.00 4.07 16.41", "Ir 1.92 5.96 16.73", "Ir 0.00 7.90 17.05", "Ir 1.92 9.83 17.40", "Ir 0.00 11.71 17.62", "Ir 1.92 0.02 17.83", "Ir 0.00 1.91 18.05", "Ir 1.92 3.80 18.30", "Ir 0.00 5.72 18.62", "Ir 1.92 7.65 18.93", "Ir 0.00 9.56 19.30", "Ir 1.92 11.44 19.57", "Ir 0.00 13.30 19.75", "Ir 1.92 1.62 19.96", "Ir 0.00 3.55 20.18", "Ir 1.92 5.46 20.50", "Ir 0.00 7.38 20.81", "Ir 1.92 9.30 21.18", "Ir 0.00 11.12 21.61", "Ir 1.92 13.01 21.73", "Ir 0.00 1.33 21.81", "Ir 1.92 3.32 22.02", "Ir 0.00 5.25 22.37", "Ir 1.92 7.14 22.55"]}, "run_times": ["search for the boundary's low forms, on the learned potential NEP89 (in LAMMPS) and the learned potential PET-MAD, 2 runs: 379 to 496 s each on 16 vCPUs (AMD EPYC).", "r²SCAN relaxation of the bulk, in our DFT code (1 atoms): 14 s on 16 vCPUs (AMD EPYC).", "r²SCAN relaxation of one form of the boundary, with single points of it and of the perfect crystal, in our DFT code, 3 runs (84 to 88 atoms): 550 to 733 s each on 16 vCPUs (AMD EPYC).", "r²SCAN relaxation of one form of the boundary, with single points of it and of the perfect crystal, in our DFT code (174 atoms): 918 s on 32 vCPUs (Intel Xeon).", "r²SCAN single points of the bicrystal and the perfect crystal, in our DFT code, in which at least one calculation stopped for want of memory, 2 runs: 1,244 to 1,372 s each on 16 vCPUs (AMD EPYC, Intel Xeon).", "r²SCAN single points of the bicrystal and the perfect crystal, in our DFT code, 3 runs (84 to 174 atoms): 1,706 to 2,285 s each on 32 vCPUs (AMD EPYC).", "search for the weakest cut, on the learned potential PET-MAD (84 atoms): 78 s on 16 vCPUs (Intel Xeon).", "r²SCAN relaxation and single point of the cleaved cell, in our DFT code, 2 runs (84 atoms): 2,518 to 2,592 s each on 16 vCPUs (AMD EPYC).", "PBEsol relaxation of the bulk, in our DFT code (1 atoms): 16 s on 16 vCPUs (AMD EPYC).", "PBEsol single points of the bicrystal and the perfect crystal, in our DFT code (84 atoms): 1,335 s on 16 vCPUs (AMD EPYC).", "PBEsol single point of the cleaved cell, in our DFT code (84 atoms): 670 s on 16 vCPUs (AMD EPYC).", "RPBE relaxation of the bulk, in our DFT code (1 atoms): 12 s on 16 vCPUs (AMD EPYC).", "RPBE single points of the bicrystal and the perfect crystal, in our DFT code (84 atoms): 1,473 s on 16 vCPUs (AMD EPYC).", "RPBE single point of the cleaved cell, in our DFT code (84 atoms): 760 s on 16 vCPUs (AMD EPYC).", "r²SCAN single points of the bicrystal and the perfect crystal, in our DFT code, in which at least one calculation stopped for want of memory: 1,711 s on 32 vCPUs (AMD EPYC)."]}